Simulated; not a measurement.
{"formula": "ScZrZnGa", "space_group": "F-43m", "property": "relaxed structure and formation energy", "method": {"name": "r²SCAN", "program": "dft", "known_error": "On alloys and other crystals with few anions or none in our tests, it missed measured formation enthalpies by 0.05 eV per atom and volumes by 1.5% on average. Its competing phases and elements may have used any of our builds. Put on one zero, their energies agreed within 0.13 meV per atom in nine of ten, but about one magnetic run in fifty ended in another state."}, "notes": ["A learned potential took the relaxation's first steps, and DFT finished it. No distortion of lower symmetry was looked for, except any that an order of spins or orbitals brings, so the crystal may be unstable against one.", "The hull is built from a list of measured and predicted phases of these elements, in the same method. Most of those were relaxed by a learned potential and then loosely by DFT, which in a few left the potential's cell as it was.", "In our tests the cohesive energies of 22 transition metals missed by 0.4 eV per atom on average, and a compound carries its elements' errors in proportion.", "The states at the Fermi level are averaged over about 0.1 eV.", "Our list of phases has no other structure of this formula, so none was compared."], "structure": {"cell": {"a": 6.65}, "sites": [["Sc", "4a", 0, 0, 0], ["Zr", "4b", 0.5, 0.5, 0.5], ["Zn", "4c", 0.25, 0.25, 0.25], ["Ga", "4d", 0.75, 0.75, 0.75]], "relaxed_in": "r²SCAN", "before_relaxation": {"source": "a calculated one from the Alexandria database", "space_group": "F-43m", "cell": {"a": 6.682}, "sites": [["Sc", "4a", 0, 0, 0], ["Zr", "4b", 0.5, 0.5, 0.5], ["Zn", "4c", 0.25, 0.25, 0.25], ["Ga", "4d", 0.75, 0.75, 0.75]]}}, "values": {"formation_energy_eV_per_atom": -0.48, "energy_above_hull_meV_per_atom": 86, "cohesive_energy_eV_per_atom": 3.99, "band_gap_eV": 0.0, "states_at_fermi_level_per_eV_per_atom": 0.33, "unenhanced_sommerfeld_coefficient_mJ_per_K2_per_mol_of_atoms": 0.79, "density_g_per_cm3": 6.13, "volume_Å3_per_atom": 18.38, "magnetic_order": "none", "dimensions_of_bonding": 3, "is_polar": false, "nearest_neighbours_Å": {"Sc–Ga": 2.88, "Sc–Zn": 2.88, "Zr–Zn": 2.88}, "neighbours": {"Sc": "4 Zn at 2.88 Å, 4 Ga at 2.88 Å and 6 Zr at 3.32 Å", "Zr": "4 Zn at 2.88 Å, 4 Ga at 2.88 Å and 6 Sc at 3.32 Å", "Zn": "4 Sc at 2.88 Å, 4 Zr at 2.88 Å and 6 Ga at 3.32 Å", "Ga": "4 Sc at 2.88 Å, 4 Zr at 2.88 Å and 6 Zn at 3.32 Å"}, "lowest_mixture_of_other_formulas": [{"formula": "ZrGa", "space_group": "I4_1/amd", "share_of_atoms": 0.5, "formation_energy_eV_per_atom": -0.724, "structure_is_from": "the Materials Project"}, {"formula": "ScZn", "space_group": "Pm-3m", "share_of_atoms": 0.5, "formation_energy_eV_per_atom": -0.407, "structure_is_from": "the Materials Project"}], "energy_above_that_mixture_meV_per_atom": 86}, "notes_on_the_results": {"notes": ["The formation energy is relative to hcp Sc (ferromagnetic in r²SCAN, unlike the real metal; the moments lower that metal by about 40 meV per Sc atom), ω-Zr (lower in r²SCAN than its usual form), hcp Zn and α-Ga.", "No lower state came from starting with parallel or opposed spins."]}, "run_times": {"relaxation_and_ground_state": ["The learned potential PET-MAD, first guess at the structure, which DFT may not use (4 atoms): 12 s on 4 vCPUs (AMD EPYC).", "r²SCAN single point, 8 runs: from 4 s (4 atoms, 8×8×8 k-mesh, light settings) to 19 s (8 atoms, 216 k-points, spin-polarised, light settings) on 4 vCPUs, summing to 76 s.", "r²SCAN relaxation, 2 runs (4 atoms): 8 s (8×8×8 k-mesh, 2 steps) and 18 s (14×14×14 k-mesh, 4 steps) on 4 vCPUs.", "r²SCAN single point with band energies (4 atoms, 9×9×9 k-mesh, bands at 108 k-points): 7 s on 4 vCPUs (Intel Xeon).", "Together these used 8.1 vCPU-minutes."]}}